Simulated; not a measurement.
{"material": "amorphous Al₅₀Si₂₉Ta₂₁ oxide", "family": "silicate, aluminate and oxynitride glasses", "design": {"Al": 50, "Mg": 0, "Sr": 0, "La": 0, "Y": 0, "Sc": 0, "Ta": 21, "Ti": 0, "nitrogen": 0}, "nominal_atomic_percent": {"Al": 17.51, "Si": 10.16, "Ta": 7.36, "O": 64.97}, "method": "A learned potential (a NEP fitted to r²SCAN) cooled 16 melts of about 402 atoms from 3469 K at 7 K/ps in LAMMPS. Anions were kept from pairing in the melts, and any percentage of N in the name is of the anions. The densities and neighbours are the potential's, at 300 K, over the 16 that stayed amorphous. The mean coordination counts the anions around a cation, which lie within 2.4 Å of Al, 2.1 Å of Si and 2.6 Å of Ta. The neighbours are counted in the same way. The rest are means over small cells, which the potential quenched faster. r²SCAN in the DFT code relaxed the atoms without spin, in a cell whose volume the potential had set, and HSE06 was run on the result. A gap lies between a cell's highest filled and lowest empty levels at Γ, so tail and defect states count. The formation energy is from the elements' crystals and O₂ and N₂ molecules, with no correction. The quench is many orders of magnitude faster than any real melt's, and the glass has no hydrogen or pores, so a deposited film may be denser or lighter. This composition may crystallise or unmix when it is really melted.", "check_against_measurements": {"summary": "This method's density was compared with 56 measurements on bulk silicate, aluminate and oxynitride glasses, of which 23 were new after the potential's last refit. It was 4% low on average and 11% low at worst, in the only glass with Ta, and a change between two glasses was off by 3.7% (root mean square). Only one glass had Ti, and every one with nitrogen also had Mg, Sr, Sc, Y or La. The number density is the same quantity over the known mean mass, so it has the same errors. No deposited film was compared, and nor was any gap, formation energy or coordination number.", "properties": {"density": {"bar": "met", "least_change_taken_as_resolved": "8%"}, "number density": {"bar": "met", "least_change_taken_as_resolved": "8%"}}}, "density_g_per_cm3": {"mean": 3.753, "standard_error": 0.017}, "atoms_per_nm3": {"mean": 72.225, "standard_error": 0.304}, "mean_coordination": {"mean": 4.423, "standard_error": 0.008}, "formation_energy_ev_per_atom": {"mean": -3.003, "standard_error": 0.003}, "r2scan_gap_ev": {"mean": 3.807, "standard_error": 0.12}, "hse06_gap_ev": {"mean": 4.982, "standard_error": 0.12}, "each_glass_density_g_per_cm3": [3.799, 3.828, 3.762, 3.814, 3.704, 3.62, 3.833, 3.771, 3.669, 3.736, 3.716, 3.72, 3.763, 3.878, 3.681, 3.758], "neighbours": {"Al": {"O": {"number": 4.328, "distance_angstrom": 1.809}}, "Si": {"O": {"number": 4.002, "distance_angstrom": 1.63}}, "Ta": {"O": {"number": 5.23, "distance_angstrom": 1.974}}}, "small_cells": {"asked": 6, "relaxed": 6, "with_hse06": 6, "whose_relaxation_ended_early": 0, "with_crystalline_order": 0}, "run_times": ["a learned potential's quench at 7 K/ps in LAMMPS, 4 melts to a run, 4 runs (400 to 403 atoms): 3,560 to 3,664 s each on 4 vCPUs (AMD EPYC).", "a learned potential's quench of 6 small cells in LAMMPS (80 atoms): 194 s on 4 vCPUs (AMD EPYC).", "r²SCAN relaxation, 6 runs (80 atoms): 19 to 188 s each on 16 vCPUs (AMD EPYC, Intel Xeon).", "r²SCAN single point, 6 runs (80 atoms): 8 to 23 s each on 16 vCPUs (Intel Xeon).", "HSE06 single point, 6 runs (80 atoms): 17 to 35 s each on 16 vCPUs (AMD EPYC, Intel Xeon)."]}